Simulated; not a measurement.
{"formula": "YCoSi", "space_group": "P4/nmm", "property": "optical response and colour of a metal", "method": {"name": "r²SCAN", "program": "dft", "known_error": "In our tests on 21 metals, its reflectance near 633 nm missed the measured one by 4 percentage points in the median, but by 19 to 28 in copper, TiN and AuAl₂, and in an earlier test by 38 in VN."}, "notes": ["The spectrum is that of independent particles, without local fields or spin–orbit coupling. The free electrons' damping isn't calculated, but taken as 0.1 eV. The transitions between bands are smeared by 0.1 eV, and their lifetimes, which would smooth peaks and dips, are left out.", "A reflectance is a flat surface's at normal incidence, and the colour is that of its mirror reflection in daylight. They and ε are means over polarisations. The film is free-standing and has that mean ε, and the sunlight is AM1.5G. The sphere is far smaller than the wavelength, and a value for a range is a mean over photon energy.", "These are the figures of the magnetic order that is given, and can change much with that order. The plasma energy and colour can be far off if the moments are false. Its magnetic order, with its orbitals, has less symmetry than the structure, and so adds to any difference between polarisations. Domains, or warmth, would average that part out.", "The lowest plasmon is taken as the first energy at which ε₁ rises through zero with an ε₂ under 2, or under 5 if that zero is sharp. The strongest peak of energy loss can lie far higher. Over 8 eV ε₁ often grazes zero, so the plasmon can be many eV wide, and another zero could have counted. Its energy hasn't been tested against measurement.", "The remaining notes are on the crystal's structure and ground state.", "r²SCAN can give a metal moments that are too large, or that the real one lacks, and can choose the wrong order."], "caution": "The crystal's structure or ground state is in some doubt; see the notes after the results.", "structure": {"origin_choice": 2, "cell": {"a": 4.018, "c": 6.519}, "sites": [["Y", "2c", 0.25, 0.25, 0.3148], ["Co", "2a", 0.75, 0.25, 0], ["Si", "2c", 0.25, 0.25, 0.8149]], "relaxed_in": "r²SCAN", "starting_structure": "a calculated one from the Open Quantum Materials Database"}, "values": {"unscreened_plasma_energy_of_free_electrons_eV": 2.33, "polarisation_of_plasmon_and_onset": "across c", "lowest_plasmon_eV": 16.44, "interband_onset_eV": null, "reflectance_percent": {"450 nm": 37, "550 nm": 47, "633 nm": 47, "650 nm": 47}, "permittivity_at_633_nm": {"ε1": 2.1, "ε2": 15}, "interband_ε2": {"0.5 eV": 51, "0.75 eV": 39, "1 eV": 29, "1.25 eV": 21, "1.5 eV": 17, "2 eV": 15, "3 eV": 8.9, "5 eV": 9.1}, "colour_CIELAB": {"L*": 74, "a*": -2, "b*": 8, "C*": 9}, "sunlight_absorbed_by_an_opaque_piece_percent": 50, "daylight_through_a_10_nm_film_percent": 32, "width_of_hyperbolic_range_eV": null, "absorption_of_a_small_sphere_in_water_um2_per_um3": {"400 to 700 nm": 19, "700 to 1350 nm": 7.1}, "mean_interband_ε2_from_800_to_2500_nm": 30}, "ground_state": {"method": "r²SCAN", "program": "dft", "energy_above_hull_meV_per_atom": 0, "magnetic_order": "antiferromagnetic"}, "notes_on_the_results": {"notes": ["The free electrons' plasma energy is 2.33 eV (2.6 across c and 1.8 along c). The plasmon is given for light polarised across c, where the crystal conducts best. That polarisation's ε₁ first rises through zero at 0.78 eV, but with an ε₂ of 32 that is too damped to count as a plasmon. The lowest zero that is sharp, or has little loss, is the plasmon at 16.44 eV.", "For light polarised across c, the ε₂ of the transitions between bands is already over 1 at 0.3 eV, the lowest energy that is looked at, so no onset is given. A clear window, in which it stays under 1 just above the plasmon, is looked for only where the plasmon lies under 5 eV.", "The absorption of a small sphere of it in water has no strong, clear peak between 0.5 and 5 eV, but rises to 44 μm² per μm³ by 5 eV. The sphere's plasmon needs ε₁ near −3.5 and a small ε₂.", "From 5.37 eV to 6.73 eV, ε₁ is negative for one polarisation and positive for another, and that is the widest of several such stretches. But to count as hyperbolic it has to be larger in size than ε₂ in both, and no such range is 0.05 eV wide. Within that stretch it comes nearest at 5.83 eV, where ε is 0.44 + 6.7i across c and −0.98 + 8.1i along c.", "The order of its spins splits polarisations that the structure makes alike, so its contrast between polarisations and any hyperbolic range may owe something to that order, and aren't given as values.", "The remaining notes are on the crystal's structure and ground state.", "In its magnetic order, a distortion strains the crystal by up to 1.0%, which is averaged out in the structure that is given."]}, "run_times": {"this_property": ["r²SCAN single point with independent-particle optics (12 atoms, 490 k-points, 103 empty bands, k·p interpolation between the k-points, spin-polarised): 34 min on 16 vCPUs (AMD EPYC)."]}}